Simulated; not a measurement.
{"formula": "NaH2AsO4·H2O", "space_group": "P2_1/m", "property": "dielectric response", "method": {"name": "r²SCAN perturbation theory for the field, and r²SCAN+rVV10 finite displacements for the vibrations, at 0 K", "program": "dft"}, "notes": ["Any group that turns in the real crystal, and would add to the static permittivity, is held here in one orientation.", "The indices and the reflectance, at normal incidence, hold well below the gap and above the vibrations, and the polarisability is by Clausius and Mossotti's relation. A single permittivity is a mean over directions, and the single index and the reflectance follow from the mean electronic permittivity. The principal indices are listed lowest first, and the birefringence is their spread.", "Tensors have x along a and y in the plane of a and b, and a Born tensor is that of the atom at its site's listed position, with a row for each direction of the field. An element's sites are numbered in the structure's order.", "The listed frequencies are harmonic, at Γ and transverse, with each degenerate set given once. Stability away from Γ wasn't calculated.", "The remaining notes are on the crystal's structure and ground state.", "The gap in r²SCAN+rVV10 is typically 20 to 30% too narrow, by our tests."], "caution": "Some of these results are doubtful; see the notes after them.", "values": {"static_permittivity": 5.56, "electronic_permittivity": 2.4, "ionic_permittivity": 3.15, "refractive_index": 1.55, "principal_refractive_indices": [1.536, 1.545, 1.571], "birefringence": 0.035, "reflectance_below_the_gap": 0.047, "electronic_polarisability_Å3_per_formula_unit": 8.4, "static_permittivity_tensor": [[5.27, 0, -0.58], [0, 6.95, 0], [-0.58, 0, 4.45]], "electronic_permittivity_tensor": [[2.36, 0, 0.01], [0, 2.47, 0], [0.01, 0, 2.38]], "born_charges_e": [{"site": "Na", "mean": 1.15, "tensor": [[1.13, -0.06, 0.04], [-0.06, 1.05, -0.05], [-0.04, 0.14, 1.27]]}, {"site": "H1", "mean": 0.58, "tensor": [[0.32, 0, -0.27], [0, 0.32, 0], [-0.13, 0, 1.11]]}, {"site": "H2", "mean": 0.52, "tensor": [[0.54, 0, 0.28], [0, 0.33, 0], [0.42, 0, 0.69]]}, {"site": "H3", "mean": 0.8, "tensor": [[0.57, 0.51, 0.14], [0.53, 1.54, 0.45], [0.05, 0.16, 0.28]]}, {"site": "As", "mean": 3.0, "tensor": [[3.02, 0, -0.11], [0, 3.16, 0], [-0.18, 0, 2.81]]}, {"site": "O1", "mean": -1.05, "tensor": [[-0.87, 0, -0.03], [0, -0.85, 0], [-0.16, 0, -1.44]]}, {"site": "O2", "mean": -1.67, "tensor": [[-1.87, 0, 0.09], [0, -1.89, 0], [0.13, 0, -1.24]]}, {"site": "O3", "mean": -1.35, "tensor": [[-1.29, 0, 0.15], [0, -1.06, 0], [0.1, 0, -1.71]]}, {"site": "O4", "mean": -1.38, "tensor": [[-1.05, 0.02, -0.21], [-0.05, -2.07, -0.18], [-0.12, -0.21, -1.02]]}], "infrared_active_frequencies_cm-1": [73, 101, 116, 124, 137, 175, 187, 224, 236, 242, 250, 295, 323, 336, 359, 373, 423, 635, 658, 743, 757, 769, 809, 871, 897, 907, 1262, 1328, 1681, 2724, 2969, 3394, 3529], "permittivity_that_each_adds": [0.12, 0.4, 0.13, 0.02, 0.11, 0.16, 0.13, 0.08, 0.21, 0.12, 0.21, 0.09, 0.13, 0.33, 0.16, 0.12, 0.01, 0.06, 0.07, 0.03, 0.03, 0.04, 0.07, 0.01, 0.04, 0.08, 0.0, 0.01, 0.01, 0.12, 0.02, 0.02, 0.01], "other_optical_frequencies_cm-1": [93, 99, 123, 141, 158, 177, 200, 202, 271, 297, 307, 338, 398, 443, 653, 686, 748, 767, 782, 814, 892, 901, 928, 1276, 1340, 1679, 2748, 2834, 3397, 3524], "highest_polar_longitudinal_frequency_cm-1": 3558}, "measured": ["Measured on NaH2AsO4(H2O) (phase not stated): refractive index 1.5535 (single listed value)."], "structure": {"cell": {"a": 5.353, "b": 7.06, "c": 5.844, "beta": 92.54}, "sites": [["Na", "2a", 0, 0, 0], ["H", "2e", 0.3256, 0.25, 0.7946], ["H", "2e", 0.4542, 0.25, 0.0387], ["H", "4f", 0.2526, 0.059, 0.415], ["As", "2e", 0.6882, 0.25, 0.4775], ["O", "2e", 0.2905, 0.25, 0.9581], ["O", "2e", 0.3746, 0.25, 0.5013], ["O", "2e", 0.7728, 0.25, 0.2097], ["O", "4f", 0.1926, 0.5682, 0.3542]], "relaxed_in": "r²SCAN+rVV10", "starting_structure": "a measured one, of the deuterated compound, from the Crystallography Open Database"}, "ground_state": {"method": "r²SCAN+rVV10", "program": "dft", "energy_above_hull_meV_per_atom": 0, "magnetic_order": "none"}, "notes_on_the_results": {"notes": ["Light that passes straight through the layers has indices of 1.544 and 1.571, which differ by 0.027.", "For a field straight across the layers the static permittivity is 5.22. Of the 3.15 that the ions add to the mean permittivity, 0.40 comes from the vibration at 101 cm⁻¹ (kinetic energy 68% O and 27% Na) and 0.33 from that at 336 cm⁻¹ (87% O). The lowest vibration that adds 0.1 or more is at 73 cm⁻¹ (62% O and 27% Na), and adds 0.12. The polar vibrations' mean frequency, weighted by what each adds and taken over inverse squares, is 172 cm⁻¹.", "The lowest optical vibration's kinetic energy is 62% O and 27% Na, and the highest one's 94% H.", "A proton lies in a short hydrogen bond, which harmonic vibrations describe poorly.", "The structure's symmetry forbids piezoelectricity.", "The remaining notes are on the crystal's structure and ground state.", "Its volume ends 6% smaller than in the measured structure from which it began. The calculation leaves out thermal and zero-point expansion."], "on_the_method": {"known_error": "In our tests against measurements, in r²SCAN, electronic permittivities of main-group and closed-shell compounds were typically 4% too high (65 crystals), and static ones under 20 were 4% off (85, mostly measured at room temperature), but no tested crystal was molecular or hydrogen-bonded."}}, "run_times": {"this_property": ["r²SCAN+rVV10 finite-difference Γ-point phonons with their ground state (22 atoms, 48 k-points): 1.7 min on 16 vCPUs (AMD EPYC).", "r²SCAN DFPT permittivity and Born charges with their ground state (22 atoms, 48 k-points, further k-points of its own for the field's response): 9 s on 16 vCPUs (AMD EPYC).", "Together these used 30 vCPU-minutes."]}}